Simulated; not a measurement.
{"formula": "Sr2ZnWO6", "space_group": "Fm-3m", "property": "refractive index and optical absorption", "method": {"name": "r²SCAN by independent particles, moved to HSE06's gap, without excitons, local fields, phonons or spin–orbit coupling", "program": "dft", "known_error": "In our tests on 54 crystals with direct gaps over 1.2 eV, it missed the refractive index measured below the gap by 3% on average, while Abbe numbers were about a quarter too high, and absorption near the edge was often only half the measured."}, "notes": ["If p, d or f levels of W form a band edge, spin–orbit coupling mixes them, which can brighten a weak or forbidden transition, though not one that parity forbids.", "The onsets share the error of HSE06's gap. In our tests on 35 oxides of early transition metals to which it gave over 4 eV, HSE06's gap was always wider than the measured one, mostly an edge of absorption, by 1.0 eV on average.", "The remaining notes are on the crystal's structure and ground state.", "A real form can lie above another if it is made at high pressure or temperature. DFT can also misrank two forms, as r²SCAN puts rutile above anatase, and hcp Co above bcc.", "In a wide-gap oxide of Ti, V, Nb, Ta, Mo or W, the gap in r²SCAN is typically 0 to 15% below the measured edge of absorption, by our tests.", "With spin–orbit coupling a gap in r²SCAN is usually too narrow, so it needn't be nearer the real one than the gap without."], "structure": {"cell": {"a": 7.944}, "sites": [["Sr", "8c", 0.25, 0.25, 0.25], ["Zn", "4a", 0, 0, 0], ["W", "4b", 0.5, 0.5, 0.5], ["O", "24e", 0.2594, 0, 0]], "relaxed_in": "r²SCAN", "starting_structure": "a calculated one from the Materials Project"}, "values": {"refractive_index_at_long_wavelengths": 2.08, "electronic_permittivity": 4.34, "refractive_index_at_589_nm": 2.14, "abbe_number": 27, "onset_of_direct_absorption_at_1_per_μm_eV": 4.62, "onset_above_band_gap_eV": 0.12, "onset_of_direct_absorption_at_10_per_μm_eV": 4.69, "direct_absorption_at_589_nm_per_μm": 0, "efficiency_of_an_ideal_solar_cell_0.5_μm_thick_by_direct_absorption_percent": 0.0}, "ground_state": {"method": "r²SCAN", "program": "dft", "energy_above_hull_meV_per_atom": 12, "magnetic_order": "none"}, "notes_on_the_results": {"notes": ["Every transition is moved up by 1.05 eV, which makes the least direct gap 4.62 eV, as in HSE06. The band gap in HSE06 is 4.50 eV, and without phonons nothing is absorbed between the two.", "The transition across r²SCAN's least direct gap, at L, is weak: its Kane energy 2|p|²/m is 0.87 eV, as a mean over polarisations. That is summed over the 2 transitions within about 0.03 eV of the lowest. The first transition at that point whose mean Kane energy is 1 eV or more lies 1.21 eV higher. But absorption is strong just above that gap, so the transition across the least direct gap doesn't describe the edge.", "Up to 12 eV, the mean ε₂, smoothed, has 5 peaks, of which the lowest in energy and the most prominent are 6.9 at 6.1 eV, 7.1 at 6.5 eV, 4.8 at 8.8 eV and 5.0 at 9.8 eV.", "Spin–orbit coupling, which is left out, narrows the band gap by 0.11 eV, but hardly changes the least direct one.", "The remaining notes are on the crystal's structure and ground state.", "The crystal lies 12 meV per atom above another structure of this formula, a measured one (COD 1563083) in space group P2_1/c."]}, "run_times": {"this_property": ["HSE06 single point (10 atoms, 4×4×4 k-mesh): 8 s on 16 vCPUs (AMD EPYC).", "r²SCAN single point with independent-particle optics, 2 runs (10 atoms, 5×5×5 k-mesh): 7 s (1 k-point for the optics, 33 empty bands) and 37 s (44 empty bands) on 4 vCPUs (AMD EPYC).", "Together these used 5.1 vCPU-minutes."]}}